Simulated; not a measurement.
{"formula": "Na2MnSiO4", "space_group": "Pc", "property": "Bader charges", "method": {"name": "r²SCAN+U (U = 1.7 eV on Mn), with Bader's analysis of the density", "program": "our DFT code", "known_error": "In our tests on over 100 crystals, our DFT code's and VASP's mean charges of an element differed by 0.01 e in the median, and by about 0.3 e at most, in perchlorates, where our DFT code's match a calculation with all the electrons."}, "notes": ["A Bader charge is not an oxidation state: in a salt it's usually smaller, and in an alloy it also counts how the atoms share the space.", "Our own script averages the atoms' charges, and gives any maximum of the density on a bond between two like atoms of a non-metal or metalloid to those atoms.", "The remaining notes are on the crystal's structure and ground state.", "In our tests on oxides of divalent Mn or Ni, the gap in r²SCAN with a U was mostly too narrow, by up to 1.8 eV.", "r²SCAN+U can choose the wrong magnetic order, or give one to a crystal that really has none."], "structure": {"cell": {"a": 5.327, "b": 5.636, "c": 8.753, "beta": 127.24}, "sites": [["Na", "2a", 0, 0.1642, 0], ["Na", "2a", 0.2517, 0.3187, 0.7554], ["Mn", "2a", 0.7369, 0.3181, 0.2472], ["Si", "2a", 0.4858, 0.1843, 0.5016], ["O", "2a", 0.1601, 0.2036, 0.4811], ["O", "2a", 0.4206, 0.2959, 0.3075], ["O", "2a", 0.5884, 0.0953, 0.0224], ["O", "2a", 0.7641, 0.3312, 0.6946]], "relaxed_in": "r²SCAN+U (U = 1.7 eV on Mn)", "starting_structure": "a calculated one from the Open Quantum Materials Database"}, "values": {"mean_charges_e": {"Na": 0.87, "Mn": 1.47, "Si": 3.3, "O": -1.63}, "mean_basin_volumes_Å3": {"Na": 8.8, "Mn": 12.8, "Si": 2.9, "O": 17.8}}, "ground_state": {"method": "r²SCAN+U", "program": "our DFT code", "energy_above_hull_meV_per_atom": 0, "magnetic_order": "antiferromagnetic"}, "run_times": {"this_property": ["Our DFT code, r²SCAN+U single point with Bader charges (32 atoms, 120 k-points, spin-polarised): 91 s on 16 vCPUs (AMD EPYC)."]}}